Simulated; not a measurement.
{"formula": "Y5Ge2O12", "space_group": "C2/m", "property": "pair of antisites", "of": {"defect": "Ge and Y on each other's sites", "charge": 0}, "method": {"name": "r²SCAN supercell, relaxed in a fixed cell", "program": "dft", "known_error": "It wasn't checked against measurement; in our tests larger cells changed it by up to 0.52 eV, and may change it by more where the two atoms aren't neighbours or leave their sites."}, "notes": ["Two nearby atoms of unlike elements, from among Ge and Y, were exchanged in a ferromagnetic supercell of 95 atoms that repeats every 10.5 Å, and all atoms were relaxed in the fixed cell.", "An element's sites are numbered in the order in which the structure lists them.", "The remaining notes are on the crystal's structure and ground state.", "r²SCAN can give a metal moments that are too large, or that the real one lacks, and can choose the wrong order."], "caution": "The crystal's structure or ground state is in some doubt; see the notes after the results.", "structure": {"cell": {"a": 12.229, "b": 5.726, "c": 7.209, "beta": 107.13}, "sites": [["Y", "2a", 0, 0, 0], ["Y", "4i", 0.3059, 0, 0.1427], ["Y", "4i", 0.3061, 0, 0.6637], ["Ge", "4h", 0, 0.2453, 0.5], ["O", "4i", 0, 0, 0.6775], ["O", "4i", 0.4995, 0, 0.6786], ["O", "8j", 0.1531, 0.2495, 0.0757], ["O", "8j", 0.1591, 0.2595, 0.5802]], "relaxed_in": "r²SCAN", "starting_structure": "a calculated one from the Alexandria database"}, "values": {"energy_to_exchange_two_nearby_atoms_eV": 2.62}, "ground_state": {"method": "r²SCAN", "program": "dft", "energy_above_hull_meV_per_atom": 36, "magnetic_order": "ferromagnetic"}, "notes_on_the_results": {"notes": ["The cheapest pair is Ge–Y2 (3.29 Å), whose exchange takes 2.62 eV.", "The mean distance to the atoms that were nearest to each site goes from 1.90 to 2.22 Å with Y on Ge's site (6 O) and from 2.32 to 2.19 Å with Ge on Y2's site (7 O, which end at 1.83 to 2.99 Å). Those atoms are each site's nearest before the swap, and needn't be so afterwards. The distances that shorten by 0.4 Å or more, to under 3.6 Å, are 3 Ge–O from 2.31 to 1.87 Å, 1 Ge–O from 2.36 to 1.93 Å, 1 O–Y from 3.68 to 3.26 Å, 1 O–Y from 4.02 to 3.55 Å, 1 O–O from 3.26 to 2.69 Å, 1 O–O from 3.99 to 2.76 Å and 3 more, which may include new bonds. One O atom moves by 0.8 Å.", "It changes the crystal's net moment by −0.13 μB.", "A learned potential (PET-OMat) gave DFT its first guesses. It also pushed the atoms around this pair to look for other minima, and the lowest that it reached in that way led DFT to a higher form. Also relaxed: Ge–Y2 (3.29 Å) from a pushed guess, 0.52 eV higher; Ge–Y1 (3.87 Å), 0.74 eV higher; Ge–Y3 (3.29 Å), 0.78 eV higher. That comparison is only on the relaxation's coarser k-points.", "The remaining notes are on the crystal's structure and ground state.", "The crystal's carriers and moments are those of holes in its anions' p bands. A functional without exact exchange spreads such holes too far, and so can a hybrid on the same symmetric structure. A real crystal would probably trap them, on single anions or in bonds between two, and not be a magnetic metal."]}, "run_times": {"this_property": ["The learned potential PET-OMat, relaxations of a supercell with an antisite pair (95 atoms, 3 defect positions): 72 s on 16 vCPUs (AMD EPYC).", "r²SCAN relaxation in a fixed cell, 5 runs (95 atoms, 18 k-points, spin-polarised): from 3.0 min (6 steps) to 7.5 min (16 steps) on 16 vCPUs (AMD EPYC), summing to 24 min.", "r²SCAN single point, 2 runs (19 atoms, spin-polarised): 13 s (90 k-points) and 2.4 min (700 k-points) on 16 vCPUs (AMD EPYC).", "r²SCAN single point (95 atoms, 140 k-points, spin-polarised): 9.8 min on 32 vCPUs (AMD EPYC).", "Together these used 13 vCPU-hours.", "Its runs, timed or not, include those on the perfect crystal."]}}